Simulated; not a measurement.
{"formula": "Mn(AsF6)2", "space_group": "P-1", "property": "band gap and magnetic moments under pressure", "method": {"name": "r²SCAN+U+rVV10 (U = 1.7 eV on Mn), from cells of slightly less and more volume with the shape and atoms relaxed, at 0 K", "program": "dft", "known_error": "In our tests of r²SCAN on nine mostly stiff crystals without moments, the gap's dE/d ln V was on average 1.0 eV from the measured one and its dE/dP 7 meV per GPa, though a soft crystal's error per GPa can be many times that, and those tests say nothing of a magnet's slopes."}, "notes": ["Its molecules, chains or layers are only weakly bound to one another, so the modulus, and any slope per GPa, is rough.", "The remaining notes are on the crystal's structure and ground state.", "In our tests on five chlorides and bromides, the gap in r²SCAN with a U was up to 1.5 eV too narrow. We have tested no fluoride, whose gap may be several eV too narrow.", "r²SCAN+U+rVV10 can choose the wrong magnetic order, or give one to a crystal that really has none."], "caution": "Some of these results are doubtful; see the notes after them.", "structure": {"cell": {"a": 4.878, "b": 5.328, "c": 8.355, "alpha": 74.46, "beta": 90.01, "gamma": 62.47}, "sites": [["Mn", "1a", 0, 0, 0], ["As", "2i", 0.2532, 0.5111, 0.7355], ["F", "2i", -0.0179, 0.7287, 0.5638], ["F", "2i", -0.0009, 0.7194, 0.8615], ["F", "2i", 0.0724, 0.2804, 0.7907], ["F", "2i", 0.4289, 0.7271, 0.714], ["F", "2i", 0.4888, 0.7264, 0.3593], ["F", "2i", 0.4906, 0.7249, 0.067]], "relaxed_in": "r²SCAN+U+rVV10 (U = 1.7 eV on Mn)", "starting_structure": "a guess, made by putting other elements into another crystal's structure, and relaxing or resizing it with learned potentials"}, "values": {"gap_slope_with_pressure_meV_per_GPa": -41.7, "gap_slope_with_log_volume_eV": 1.01, "least_direct_gap_slope_with_log_volume_eV": 0.99, "log_moment_slope_with_log_volume": 0.0, "hydrostatic_bulk_modulus_GPa": 24.3}, "ground_state": {"method": "r²SCAN+U+rVV10", "program": "dft", "energy_above_hull_meV_per_atom": 0, "band_gap_eV": 4.18, "magnetic_order": "antiferromagnetic"}, "notes_on_the_results": {"notes": ["With 2% less and more volume (steps of 0.02 in ln V), and the shape and atoms relaxed, in the same magnetic order, the pressure changes by +0.54 and −0.43 GPa, which is a bulk modulus of 24.3 GPa. Each 1% of volume changes a by 0.40%, b by 0.21% and c by 0.40%, and the angles too.", "The r²SCAN+U+rVV10 gap changes by −22 meV when squeezed and by +18 meV when stretched, so dE/d ln V is 1.01 eV and dE/dP is −41.7 meV per GPa.", "The least direct gap changes by −22 meV when squeezed and by +18 meV when stretched, so its dE/d ln V is 0.99 eV and its dE/dP is −40.9 meV per GPa.", "The integral of the spin density's size, which is 0.33 μB per atom, changes by 0.00% when squeezed and by 0.00% when stretched, so d ln m/d ln V is 0.00.", "A slope of under 1 eV in the volume is within the method's error, so even its sign is unsure."]}, "run_times": {"this_property": ["r²SCAN+U+rVV10 relaxation in a fixed cell, 11 runs (30 atoms, 112 k-points, spin-polarised): from 39 s (5 steps) to 2.4 min (6 steps) on 16 vCPUs, summing to 17 min.", "r²SCAN+U+rVV10 single point with band energies, 3 runs (30 atoms, 112 k-points, bands at 76 k-points, spin-polarised): 25 to 69 s each on 16 vCPUs, summing to 2.2 min.", "Together these used 5.0 vCPU-hours."]}}